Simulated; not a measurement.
{"formula": "Y5RhS4", "space_group": "I4/mmm", "property": "plasma frequency and Fermi velocity", "method": {"name": "r²SCAN", "program": "The DFT code and BoltzTraP2 26.3.1", "known_error": "In our tests on 28 metals, its plasma frequencies missed the measured ones by 13% in the median and were mostly too high, most of all in the magnets Fe and FeSn, at 1.7 and 2.6 times the measured."}, "notes": ["BoltzTraP2 interpolated the bands from 1596 irreducible k-points. The sums over the Fermi surface are at 300 K, without spin–orbit coupling. The plasma frequency is Drude's, unscreened. All electrons are taken to have one mean free path λ, which isn't calculated. Correlations that make electrons heavier are left out."], "structure": {"cell": {"a": 3.926, "c": 28.065}, "sites": [["Y", "2a", 0, 0, 0], ["Y", "4e", 0, 0, 0.2031], ["Y", "4e", 0, 0, 0.4017], ["Rh", "2b", 0, 0, 0.5], ["S", "4e", 0, 0, 0.104], ["S", "4e", 0, 0, 0.302]], "relaxed_in": "r²SCAN", "starting_structure": "a calculated one from the Alexandria database"}, "values": {"plasma_frequency_eV": 3.83, "rms_fermi_velocity_1e5_m_per_s": 5.08, "resistivity_times_mean_free_path_1e-16_ohm_m2": 19.0, "lowest_plasma_frequency_eV": 2.63, "highest_plasma_frequency_eV": 4.31, "resistivity_times_mean_free_path_along_best_axis_1e-16_ohm_m2": 15.1, "resistivity_times_mean_free_path_along_worst_axis_1e-16_ohm_m2": 38.8}, "ground_state": {"method": "r²SCAN", "program": "dft", "energy_above_hull_meV_per_atom": 38, "magnetic_order": "none"}, "notes_on_the_results": {"notes": ["The plasma frequency is 4.31 eV in the ab plane and 2.63 along c, with a root mean square of 3.83. On their own k-mesh, these sums have 0.47 states per eV and atom at the Fermi level.", "The resistivity times λ is 15.1 × 10⁻¹⁶ Ω m² in the ab plane and 38.8 along c, with a harmonic mean of 19.0."]}, "run_times": {"this_property": ["r²SCAN single point with band energies (10 atoms, 200 k-points, bands at 45 k-points): 15 s on 4 vCPUs (AMD EPYC).", "r²SCAN single point with band energies, 8 runs (10 atoms, 200 k-points): from 9 s (bands at 119 k-points) to 32 s (bands at 1,596 k-points) on 16 vCPUs (AMD EPYC), summing to 2.0 min.", "BoltzTraP2, band interpolation and Boltzmann transport, 5 runs (10 atoms, 7 bands): from 5 s (45 irreducible k-points) to 25 s (1,596 irreducible k-points) on 4 vCPUs (AMD EPYC), summing to 54 s.", "Together these used 37 vCPU-minutes."]}}